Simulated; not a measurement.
{"formula": "Hf2Zr2C3", "space_group": "C2/m", "property": "surface energy and work function", "of": {"face": "(2 0 -1)", "termination": "Hf, with C at 0.48 Å beneath it as cut"}, "method": {"name": "r²SCAN on a slab", "program": "dft", "known_error": "In our r²SCAN tests, work functions were 0.2 eV too low on average and up to 0.7 (37 faces of 16 crystals), and five elements' mean surface energies within 21% of measurement; compounds' are untested."}, "notes": ["The surface stress is rough: in our test on one face of a metal, it went from 0.8 to 1.9 N/m with the mesh and the thickness.", "The cut breaks 25.0 Hf–Zr (3.23 to 3.43 Å), 16.7 Hf–C (2.37 Å), 8.3 Hf–Hf (3.25 Å) and 4.2 Zr–Zr (3.48 Å) bonds per nm², for the two new faces together.", "The slab is bare and stoichiometric. A learned potential (PET-OMat) chose its cut and starting positions, from which r²SCAN relaxed it. A reconstruction may have been missed, and no other thickness was tried.", "The values leave out spin–orbit coupling."], "values": {"surface_energy_J_per_m2": 2.71, "work_function_eV": 3.78, "tensile_surface_stress_averaged_over_directions_N_per_m": -0.3, "outer_atoms_move_out_from_slab_middle_A": {"Hf": -0.17}}, "structure": {"cell": {"a": 10.911, "b": 3.314, "c": 5.735, "beta": 99.52}, "sites": [["Hf", "4i", 0.3741, 0, 0.1098], ["Zr", "4i", 0.1329, 0, 0.3683], ["C", "2a", 0, 0, 0], ["C", "4i", 0.2508, 0, 0.7507]], "relaxed_in": "r²SCAN", "starting_structure": "a calculated one from the Alexandria database", "slab": {"atoms": 28, "thickness_A": 17.1, "surface_cell": {"a": 3.31, "b": 7.42, "gamma": 77.1}}}, "ground_state": {"method": "r²SCAN", "program": "dft", "energy_above_hull_meV_per_atom": 20, "magnetic_order": "none"}, "run_times": {"this_property": ["The learned potential PET-OMat, first guess at the structure, which DFT may not use (7 atoms): 9 s on 4 vCPUs (AMD EPYC).", "The learned potential PET-OMat, screening and relaxations of candidate slabs, 3 runs (at most 112 atoms): from 40 s (1 face) to 2.9 min (15 faces) on 16 vCPUs (AMD EPYC), summing to 4.3 min.", "r²SCAN relaxation in a fixed cell, 4 runs (cell with vacuum, 5 steps): from 34 s (21 atoms, 121 k-points) to 89 s (42 atoms, 42 k-points) on 16 vCPUs (AMD EPYC), summing to 3.5 min.", "r²SCAN single point, 8 runs: from 21 s (7 atoms, 2,176 k-points) to 85 s (42 atoms, 90 k-points, cell with vacuum) on 16 vCPUs (AMD EPYC), summing to 6.1 min.", "Together these used 3.7 vCPU-hours.", "These runs were for 4 cuts of its faces together."]}}